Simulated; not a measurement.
{"formula": "Sr2PdAu3", "space_group": "Pmm2", "property": "orbital make-up of the electronic states", "method": {"name": "r²SCAN, with Löwdin's projections of the states", "program": "our DFT code", "known_error": "In our tests on 61 crystals, our DFT code and VASP agreed within 0.05 eV on a centre and 1 point on a share nine times in ten, but another choice of orbitals often changes a share by 10 to 60% of itself, and typically moves a centre by 0.1 eV, or by 0.3 for an early metal's d and 0.7 for a metal's p."}, "notes": ["Our DFT code projects the states on free atoms' orbitals, made orthogonal by Löwdin's method, and our own script averages over energy, so counts and shares are approximate.", "A shell's centre is the mean energy of the middle 80% of its filled states, over all its element's atoms, and its marks are the means around their 10% and 90% points. Its count includes its share of the bonds, so a formally empty shell has one too.", "Energies are from the Fermi level, and states are counted down to −12 eV. A shell may have gaps between its marks, so its centre is a mean and needn't be a level. Weight in a distant band can pull a mark far out, and the centre too.", "Densities of states are of both spins, and are converged to about 5%, except beside narrow peaks and in dips. Those at the Fermi level are averaged over about 0.1 eV, so beside a steep edge they take in its tail.", "The empty d shell of Sr is projected on for the shares, and not for the counts.", "The d shell of Sr is wide enough to take in part of the neighbours' states, so its weight at the Fermi level can be too high.", "These states are calculated without spin–orbit coupling, which would split Au 5d."], "caution": "Some of these results are doubtful; see the notes after them.", "values": {"filled_shells": {"Pd 4d": {"electrons_per_atom": 9.6, "centre_eV": -2.24, "lower_mark_eV": -4.4, "upper_mark_eV": -1.3}, "Au 5d": {"electrons_per_atom": 9.8, "centre_eV": -4.39, "lower_mark_eV": -5.5, "upper_mark_eV": -2.9}}, "states_at_the_fermi_level_per_eV_per_atom": 0.35, "mean_states_per_eV_per_atom_in_ranges_from_the_fermi_level": {"−1.5 to 0 eV": 0.38, "−0.3 to 0 eV": 0.31, "0 to 0.3 eV": 0.3, "0 to 1.5 eV": 0.45}, "shares_at_the_fermi_level_percent": {"Sr 4d": 34, "Pd 4d": 11, "Au 5d": 10, "the rest": 45}, "states_at_the_fermi_level_per_eV_per_atom_of_its_element": {"Sr 4d": 0.35, "Pd 4d": 0.23, "Au 5d": 0.067}}, "structure": {"cell": {"a": 3.973, "b": 4.665, "c": 8.113}, "sites": [["Sr", "1a", 0, 0, 0], ["Sr", "1b", 0, 0.5, 0.4857], ["Pd", "1c", 0.5, 0, 0.3229], ["Au", "1c", 0.5, 0, 0.6512], ["Au", "1d", 0.5, 0.5, 0.1641], ["Au", "1d", 0.5, 0.5, 0.8269]], "relaxed_in": "r²SCAN", "starting_structure": "a calculated one from the Alexandria database"}, "ground_state": {"method": "r²SCAN", "program": "our DFT code", "energy_above_hull_meV_per_atom": 25, "magnetic_order": "none"}, "notes_on_the_results": {"notes": ["Within 1.5 eV of the Fermi level the density of states, per eV and atom and averaged over about 0.1 eV, is highest (0.62) at the upper end of that range. Within 1.5 eV of the Fermi level it is lowest (0.26) at +0.30 eV.", "The rest of the states lies in shells that aren't named, such as most elements' outer s, or in no orbital, as between the atoms. At the Fermi level it is so large that the named shells are a poor description. Most metals' empty p shells aren't projected on, so their neighbours' counts and shares take in part of that weight."]}, "run_times": {"this_property": ["Our DFT code, r²SCAN single point with density of states, 2 runs (6 atoms, 360 k-points, 1,904-point k-mesh for the density of states): 25 to 32 s each on 16 vCPUs (AMD EPYC).", "Of these, the runs added for the analysis of the shells (methods run: r²SCAN) used 8.5 vCPU-minutes.", "Of these, the runs added for the analysis of the Fermi level (methods run: r²SCAN) used 6.7 vCPU-minutes.", "A calculation may also rest on runs that weren't added for it."]}}